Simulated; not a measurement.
{"formula": "Zr2N", "space_group": "P4_2/mnm", "property": "relaxed structure and formation energy", "method": {"name": "r²SCAN", "program": "dft", "known_error": "On compounds other than oxides and halides in our tests, it missed measured formation enthalpies by 0.06 eV per atom and volumes by 1.6% on average. Its competing phases and elements may have used any of our builds. Put on one zero, their energies agreed within 0.13 meV per atom in nine of ten, but about one magnetic run in fifty ended in another state."}, "notes": ["A learned potential took the relaxation's first steps, and DFT finished it. No distortion of lower symmetry was looked for, except any that an order of spins or orbitals brings, so the crystal may be unstable against one.", "The hull is built from a list of measured and predicted phases of these elements, in the same method. Most of those were relaxed by a learned potential and then loosely by DFT, which in a few left the potential's cell as it was.", "In our tests the cohesive energies of 22 transition metals missed by 0.4 eV per atom on average, and a compound carries its elements' errors in proportion.", "The states at the Fermi level are averaged over about 0.1 eV.", "The formation energy is relative to ω-Zr (lower in r²SCAN than its usual form) and N₂ molecules.", "The relaxed crystal is itself among the listed phases, one from the Materials Project."], "structure": {"cell": {"a": 5.415, "c": 3.302}, "sites": [["Zr", "4f", 0.2964, 0.2964, 0], ["N", "2a", 0, 0, 0]], "relaxed_in": "r²SCAN", "before_relaxation": {"source": "a guess, made by putting other elements into another crystal's structure, and relaxing or resizing it with learned potentials", "space_group": "Pnnm", "cell": {"a": 5.221, "b": 5.602, "c": 3.295}, "sites": [["Zr", "4g", 0.2673, 0.3225, 0], ["N", "2a", 0, 0, 0]]}}, "values": {"formation_energy_eV_per_atom": -1.38, "energy_above_hull_meV_per_atom": 0, "cohesive_energy_eV_per_atom": 6.77, "band_gap_eV": 0.0, "states_at_fermi_level_per_eV_per_atom": 0.44, "unenhanced_sommerfeld_coefficient_mJ_per_K2_per_mol_of_atoms": 1.03, "density_g_per_cm3": 6.74, "volume_Å3_per_atom": 16.14, "magnetic_order": "none", "dimensions_of_bonding": 3, "is_polar": false, "nearest_neighbours_Å": {"Zr–N": 2.27}, "neighbours": {"Zr": "3 N at 2.27 Å and 11 Zr (1 at 3.12, 8 at 3.21 and 2 at 3.30 Å)", "N": "6 Zr at 2.27 Å [NZr₆ octahedron, angles 87 to 93°]"}, "lowest_mixture_of_other_formulas": [{"formula": "Zr5N2", "space_group": "C2/c", "share_of_atoms": 0.667, "formation_energy_eV_per_atom": -1.166, "structure_is_from": "Alexandria"}, {"formula": "Zr4N3", "space_group": "C2/m", "share_of_atoms": 0.333, "formation_energy_eV_per_atom": -1.706, "structure_is_from": "OQMD"}], "energy_above_that_mixture_meV_per_atom": -34}, "notes_on_the_results": {"notes": ["The crystal's relaxation began in space group Pnnm with 6 atoms in the primitive cell, and ended within 0.03 Å of the higher symmetry of space group P4_2/mnm.", "Through its 3 N, Zr shares an edge with 1 Zr, and corners with 13 Zr (Zr–N–Zr 90 to 180°).", "Another structure of this formula, one built by analogy with a form of Ti₂N, in space group I4_1/amd, lies 6 meV per atom above the crystal.", "No lower state came from starting with parallel spins."]}, "run_times": {"relaxation_and_ground_state": ["The learned potential PET-MAD, first guess at the structure, which DFT may not use (6 atoms): 11 s on 4 vCPUs (AMD EPYC).", "r²SCAN single point, 4 runs (6 atoms): from 5 s (320 k-points, light settings) to 13 s (320 k-points, spin-polarised, light settings) on 4 vCPUs, summing to 34 s.", "r²SCAN relaxation, 2 runs (6 atoms, 400 k-points): 11 s (3 steps) and 13 s (7 steps) on 4 vCPUs.", "r²SCAN relaxation (6 atoms, 882 k-points, 4 steps): 9 s on 16 vCPUs (AMD EPYC).", "r²SCAN single point with band energies (6 atoms, 450 k-points, bands at 380 k-points): 8 s on 16 vCPUs (AMD EPYC).", "Together these used 9.1 vCPU-minutes."]}}